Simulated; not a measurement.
{"material": "amorphous SiO₂/largely crystalline HfO₂ with an oxide layer of 50% B and 50% Bi", "family": "dipole layers between amorphous silica and largely crystalline hafnia", "design": {"dopant": "Bi", "codopant": "B", "share": 50}, "added_cations_1e14_per_cm2": {"B": 3.63, "Bi": 3.63}, "method": "Learned potentials made this structure. NEP89 quenched the two films, and PET-MAD relaxed them, and then, with every mass set to 25 u, melted the middle of the stack at 5000 K, held it at 3200 K for 4.5 ps, cooled it to 1400 K in 9 ps and then to 100 K, and relaxed it. r²SCAN at 500 eV (PAW, Γ point, dipole correction) then relaxed it for up to 12 steps, towards 0.12 eV/Å. Atoms tagged 0 stayed where the potentials put them, and those tagged 2 moved as one body. The undoped stacks' and crystalline oxides' values were calculated beforehand in the DFT code, with the same PAW files. A threshold shift is the vacuum step of a blank, which is the same stack with a layer of HfO₂, less this stack's.", "check_against_measurements": "This method missed its check: for six elements, differences between mean shifts were 0.32 V off, where 0.25 was allowed and predicting no change gives 0.44. That supports a large change's direction, and not its size. The other quantities are unchecked. No measured shift was compared for B. No measured shift was compared for Bi.", "limits": "There is no silicon channel, gate metal or fixed charge, and the layer was put at the interface by hand. The potentials have no explicit long-range electrostatics. PET-MAD's energies favour large dipoles more than r²SCAN's do, so it probably exaggerates differences between layers. The slab's free faces can set its gap. The melt's height is fixed by an assumed volume for each oxide, which the added thickness mostly repeats.", "note": "This is one small glass. Its step scatters from glass to glass by 0.6 to 1.2 V, depending on the layer, so only the mean of many is a prediction. A state's shares are as the DFT code divides it among the atoms, and another division would give other shares.", "zero_of_the_shifts": "The blank only adds HfO₂ to HfO₂, which should shift nothing, yet its vacuum step lies 0.26 ± 0.05 V from that of the stack with no layer, for an unknown cause. So the zero of these shifts is unsure by about that much, and those from the blank were mostly more negative than the measured ones.", "threshold_shift_of_all_cells_V": {"mean": -0.601, "standard_error": 0.066, "cells": 128, "mean_from_the_stack_with_no_layer": -0.336}, "r2SCAN": {"vacuum_step_hafnia_less_silica_eV": -0.716, "slab_gap_eV": 3.444, "highest_filled_state_shares": {"Si": 0.0, "O": 0.94, "Hf": 0.05, "Bi": 0.0, "B": 0.0}, "lowest_empty_state_shares": {"Si": 0.01, "O": 0.44, "Hf": 0.06, "Bi": 0.41, "B": 0.07}, "threshold_shift_V": -0.889, "largest_force_left_eV_per_angstrom": 0.163, "dopants": {"B": {"effective_coordination_number": 2.69, "oxygen_bond_angstrom": 1.344, "share_of_its_oxygens_on_Si": 0.09, "share_of_its_oxygens_on_Hf": 0.55}, "Bi": {"effective_coordination_number": 3.52, "oxygen_bond_angstrom": 2.178, "share_of_its_oxygens_on_Si": 0.23, "share_of_its_oxygens_on_Hf": 0.54}}, "Si_O_Si_bridges": 45, "oxygens_on_one_Si": 6, "O_O_bonds": 0}, "structure_from_the_learned_potentials": {"cell_angstrom": [10.5, 10.5, 29.0], "elements": "Si Si O O Si O O Si O Si Si Si O O O O Si Si O O O O Si O O O O O Si O Si O O O O O Si O Si O Si O O O O O O O O O Si O Si Si Si Si O Si O O O O O Si Si O O O O O O Si O Hf O Hf O O O O O O O O O Hf O Hf Hf O O O O O O Hf Hf O Hf Hf O O O O O O Hf Hf O Hf Hf Hf O O Hf O Hf O O Hf O Hf O O Hf Hf O Hf O O O O O O Hf O O O O Hf O Hf O O O O Bi B O O B O O Bi Bi O O Bi O O B O B O", "tags": "01100001000110100010110101011010010101101011100000010111000111101101010122212111112121121221121211112112222111212221222222221211222111221122111111111111111111111111", "positions_angstrom": [[4.136, 7.156, 6.23], [7.616, 10.004, 11.939], [7.617, 2.674, 10.98], [8.192, 3.64, 8.549], [0.783, 10.255, 5.882], [3.46, 0.611, 8.914], [5.888, 6.121, 8.449], [4.196, 6.314, 11.496], [10.328, 5.417, 7.827], [1.398, 2.364, 6.376], [1.23, 7.497, 5.801], [6.84, 7.299, 12.862], [8.735, 9.273, 11.031], [1.045, 3.868, 5.952], [2.736, 2.763, 10.149], [9.166, 0.664, 8.747], [3.33, 0.616, 7.307], [4.938, 7.411, 8.846], [5.359, 6.583, 12.597], [4.761, 0.127, 6.768], [5.607, 2.166, 12.59], [7.286, 6.769, 14.291], [5.347, 4.935, 7.427], [3.155, 0.501, 11.594], [4.253, 4.158, 8.336], [6.75, 8.934, 12.815], [7.31, 9.97, 6.983], [1.302, 6.338, 9.794], [9.136, 7.721, 10.936], [4.71, 5.647, 6.111], [8.683, 3.47, 10.074], [0.608, 2.029, 7.757], [0.932, 1.259, 5.247], [1.09, 0.637, 9.976], [3.703, 7.352, 7.789], [4.272, 4.789, 10.939], [5.804, 9.42, 7.052], [5.292, 2.477, 9.971], [9.751, 4.472, 12.487], [8.168, 1.87, 6.602], [0.005, 1.472, 9.139], [9.794, 10.191, 6.479], [1.261, 7.342, 16.547], [6.573, 0.308, 11.001], [2.691, 6.658, 12.031], [0.265, 6.257, 5.358], [1.03, 7.616, 7.431], [5.348, 8.243, 5.984], [2.071, 10.156, 6.901], [5.714, 8.797, 8.555], [7.937, 3.423, 6.975], [10.1, 2.721, 10.048], [8.584, 0.428, 7.226], [2.631, 1.112, 10.219], [4.108, 3.573, 9.84], [1.211, 6.341, 11.418], [6.418, 3.913, 6.798], [10.377, 4.962, 6.265], [2.784, 7.264, 5.374], [4.459, 7.412, 10.355], [0.027, 7.415, 11.768], [8.991, 4.737, 11.054], [7.843, 2.465, 14.453], [0.256, 6.779, 8.596], [6.217, 1.88, 11.143], [7.856, 6.958, 11.613], [2.973, 2.084, 6.677], [9.473, 7.423, 9.361], [0.846, 8.879, 5.031], [0.795, 4.949, 12.16], [8.918, 4.305, 6.02], [9.069, 1.734, 13.679], [3.541, 0.354, 23.905], [10.161, 7.352, 22.441], [6.027, 2.102, 22.141], [8.451, 5.365, 19.888], [6.025, 5.602, 22.148], [4.738, 7.406, 20.319], [1.707, 5.321, 18.723], [10.028, 4.091, 20.178], [9.626, 5.789, 18.145], [2.18, 0.007, 19.42], [0.776, 9.1, 22.149], [6.837, 1.252, 16.815], [0.774, 5.603, 22.154], [0.561, 7.153, 18.578], [7.458, 7.151, 19.812], [2.248, 2.103, 23.533], [5.906, 0.519, 18.366], [8.79, 3.851, 23.91], [8.751, 2.108, 21.946], [10.162, 8.976, 18.316], [9.853, 0.172, 20.225], [3.504, 2.109, 21.949], [9.724, 4.156, 16.297], [10.161, 3.852, 22.438], [3.197, 1.914, 19.847], [4.645, 6.018, 18.193], [3.414, 5.797, 19.756], [0.265, 3.858, 18.264], [6.026, 9.101, 22.146], [1.075, 10.345, 14.106], [1.405, 2.347, 19.108], [3.502, 9.1, 21.952], [3.539, 3.852, 23.908], [8.748, 5.601, 21.953], [2.247, 5.601, 23.538], [3.55, 9.118, 19.838], [9.208, 5.148, 13.82], [8.776, 8.976, 19.856], [2.247, 9.1, 23.536], [0.429, 0.506, 18.482], [8.79, 0.355, 23.9], [8.788, 7.352, 23.911], [7.496, 9.1, 23.534], [1.973, 3.531, 16.747], [10.164, 0.352, 22.433], [6.349, 3.851, 23.959], [3.498, 5.601, 21.951], [7.498, 2.103, 23.53], [3.538, 7.351, 23.906], [4.914, 0.353, 22.435], [6.351, 0.354, 23.959], [1.098, 3.85, 23.965], [8.252, 5.766, 15.769], [7.496, 5.601, 23.536], [9.974, 7.276, 20.321], [8.218, 2.633, 16.613], [1.101, 0.353, 23.959], [1.098, 7.354, 23.969], [6.348, 7.352, 23.962], [6.981, 4.301, 15.926], [7.177, 9.485, 18.792], [9.73, 2.011, 17.815], [4.91, 3.852, 22.434], [8.75, 9.098, 21.951], [4.636, 0.371, 20.292], [6.965, 4.069, 20.457], [0.776, 2.104, 22.146], [4.911, 7.35, 22.435], [3.893, 3.828, 19.953], [6.054, 7.533, 18.432], [0.946, 0.234, 16.505], [2.239, 7.601, 19.61], [4.056, 0.683, 14.541], [7.276, 6.942, 17.015], [4.131, 3.732, 17.123], [0.576, 0.421, 15.237], [6.768, 1.869, 19.499], [8.502, 0.481, 12.879], [7.148, 3.15, 19.479], [9.87, 2.841, 12.794], [4.724, 9.146, 18.187], [2.971, 9.885, 13.352], [6.212, 3.768, 13.82], [2.563, 5.815, 15.03], [2.561, 2.445, 13.987], [1.188, 3.836, 14.813], [7.8, 3.741, 18.376], [4.635, 2.936, 15.063], [3.728, 1.992, 14.487], [4.197, 1.793, 18.062], [1.955, 6.604, 15.801], [9.992, 1.36, 14.992]]}, "structure_after_r2SCAN": {"cell_angstrom": [10.5, 10.5, 29.0], "elements": "Si Si O O Si O O Si O Si Si Si O O O O Si Si O O O O Si O O O O O Si O Si O O O O O Si O Si O Si O O O O O O O O O Si O Si Si Si Si O Si O O O O O Si Si O O O O O O Si O Hf O Hf O O O O O O O O O Hf O Hf Hf O O O O O O Hf Hf O Hf Hf O O O O O O Hf Hf O Hf Hf Hf O O Hf O Hf O O Hf O Hf O O Hf Hf O Hf O O O O O O Hf O O O O Hf O Hf O O O O Bi B O O B O O Bi Bi O O Bi O O B O B O", "tags": "01100001000110100010110101011010010101101011100000010111000111101101010122212111112121121221121211112112222111212221222222221211222111221122111111111111111111111111", "positions_angstrom": [[4.136, 7.156, 6.23], [7.665, 10.084, 11.957], [7.636, 2.761, 10.998], [8.192, 3.64, 8.549], [0.783, 10.255, 5.882], [3.46, 0.611, 8.914], [5.888, 6.121, 8.449], [4.193, 6.363, 11.499], [10.328, 5.417, 7.827], [1.398, 2.364, 6.376], [1.23, 7.497, 5.801], [6.858, 7.366, 12.812], [8.77, 9.333, 11.043], [1.045, 3.868, 5.952], [2.735, 2.779, 10.133], [9.166, 0.664, 8.747], [3.33, 0.616, 7.307], [4.938, 7.411, 8.846], [5.382, 6.641, 12.565], [4.761, 0.127, 6.768], [5.629, 2.317, 12.612], [7.332, 6.816, 14.224], [5.347, 4.935, 7.427], [3.161, 0.552, 11.606], [4.253, 4.158, 8.336], [6.794, 8.998, 12.811], [7.31, 9.97, 6.983], [1.333, 6.383, 9.771], [9.152, 7.776, 10.917], [4.71, 5.647, 6.111], [8.712, 3.507, 10.07], [0.608, 2.029, 7.757], [0.932, 1.259, 5.247], [1.096, 0.638, 9.97], [3.703, 7.352, 7.789], [4.237, 4.837, 10.939], [5.804, 9.42, 7.052], [5.299, 2.524, 9.998], [9.851, 4.508, 12.441], [8.168, 1.87, 6.602], [0.008, 1.469, 9.139], [9.794, 10.191, 6.479], [2.02, 7.78, 16.665], [6.606, 0.399, 11.048], [2.701, 6.737, 12.054], [0.265, 6.257, 5.358], [1.03, 7.616, 7.431], [5.348, 8.243, 5.984], [2.071, 10.156, 6.901], [5.714, 8.797, 8.555], [7.937, 3.423, 6.975], [10.108, 2.723, 10.036], [8.584, 0.428, 7.226], [2.634, 1.129, 10.218], [4.102, 3.602, 9.852], [1.241, 6.401, 11.391], [6.418, 3.913, 6.798], [10.377, 4.962, 6.265], [2.784, 7.264, 5.374], [4.442, 7.442, 10.343], [0.042, 7.456, 11.745], [9.067, 4.786, 11.014], [7.922, 2.652, 14.374], [0.256, 6.779, 8.596], [6.237, 1.969, 11.182], [7.852, 7.014, 11.553], [2.973, 2.084, 6.677], [9.484, 7.454, 9.346], [0.846, 8.879, 5.031], [0.883, 4.977, 12.077], [8.918, 4.305, 6.02], [9.124, 1.84, 13.66], [3.922, 0.728, 23.832], [10.542, 7.725, 22.368], [6.408, 2.476, 22.068], [8.843, 5.747, 19.809], [6.406, 5.975, 22.075], [5.13, 7.785, 20.241], [2.042, 5.676, 18.756], [10.395, 4.45, 20.143], [10.041, 6.127, 18.055], [2.562, 0.365, 19.317], [1.157, 9.474, 22.076], [7.178, 1.479, 16.717], [1.155, 5.976, 22.082], [0.96, 7.498, 18.529], [7.833, 7.511, 19.716], [2.629, 2.476, 23.46], [6.231, 0.864, 18.3], [9.171, 4.224, 23.837], [9.132, 2.481, 21.873], [10.517, 9.309, 18.238], [10.228, 0.52, 20.137], [3.884, 2.483, 21.876], [10.05, 4.43, 16.128], [10.542, 4.226, 22.365], [3.558, 2.27, 19.768], [4.939, 6.417, 18.119], [3.756, 6.173, 19.719], [0.575, 4.171, 18.234], [6.407, 9.475, 22.073], [1.032, 10.685, 13.993], [1.757, 2.692, 19.045], [3.883, 9.474, 21.88], [3.92, 4.225, 23.835], [9.129, 5.974, 21.88], [2.628, 5.974, 23.465], [3.91, 9.48, 19.775], [9.341, 5.281, 13.733], [9.142, 9.329, 19.777], [2.628, 9.474, 23.463], [0.799, 0.836, 18.409], [9.171, 0.728, 23.827], [9.169, 7.725, 23.838], [7.877, 9.474, 23.461], [2.24, 4.031, 16.756], [10.545, 0.726, 22.36], [6.73, 4.224, 23.886], [3.88, 5.974, 21.878], [7.879, 2.476, 23.457], [3.919, 7.724, 23.833], [5.295, 0.726, 22.362], [6.732, 0.727, 23.886], [1.48, 4.224, 23.892], [8.416, 5.949, 15.682], [7.877, 5.974, 23.463], [10.336, 7.629, 20.245], [8.561, 2.824, 16.509], [1.482, 0.726, 23.886], [1.479, 7.727, 23.896], [6.729, 7.726, 23.889], [7.19, 4.461, 15.911], [7.516, 9.832, 18.736], [10.095, 2.325, 17.747], [5.291, 4.225, 22.361], [9.131, 9.472, 21.878], [5.01, 0.731, 20.219], [7.315, 4.474, 20.289], [1.157, 2.477, 22.073], [5.292, 7.723, 22.362], [4.231, 4.194, 19.808], [6.398, 7.901, 18.373], [1.201, 0.556, 16.397], [2.588, 7.968, 19.634], [3.945, 1.076, 14.526], [7.566, 7.2, 16.934], [4.436, 4.162, 17.097], [0.645, 0.711, 15.199], [7.136, 2.265, 19.34], [8.548, 0.56, 12.898], [7.551, 3.536, 19.334], [9.966, 2.899, 12.77], [5.058, 9.499, 18.1], [2.964, 10.115, 13.462], [6.286, 3.934, 13.795], [3.512, 6.232, 15.36], [2.349, 2.817, 14.161], [1.481, 4.592, 14.885], [8.293, 4.085, 18.26], [4.56, 3.325, 14.972], [3.586, 2.378, 14.525], [4.539, 2.15, 17.982], [2.855, 7.045, 16.06], [9.926, 1.489, 15.07]]}, "run_times": ["melt and quench of 2 cells with the learned potential PET-MAD, 64 runs (164 atoms): 2,165 to 8,249 s each on 4 vCPUs (AMD EPYC, Intel Xeon).", "r²SCAN relaxation, 128 runs (164 atoms): 113 to 926 s each on 16 vCPUs (AMD EPYC, Intel Xeon).", "HSE06 single point, 4 runs (164 atoms): 850 to 1,168 s each on 16 vCPUs (Intel Xeon)."]}